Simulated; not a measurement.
{"series": "Ions by the loss of OtBu from Ga(OtBu)X2, in the gas", "what_changes": "the ligand X", "about": "These values are gathered from the members' own records, and the series may have further members that aren't given here. A pair of members is compared in the methods that have both. The methods disagree on it if two put it in opposite orders, each by more than any stated margin, and it's otherwise too close to tell if one is within that margin. Signs are counted likewise. A percentage is null where the mean size is within the margin. Agreement between methods doesn't show that they're right.", "quantities": [{"quantity": "the threshold at 0 K of dissociative attachment, with the electron on what is lost, in eV", "methods_and_checks": ["A threshold is the least energy that an electron has to bring for the parts at rest, with no barrier or resonance calculated, and a negative one means that the step gives out energy. Single points in PySCF, in a triple-zeta basis with diffuse functions (quadruple zeta for CCSD(T)), on ωB97X-D3(BJ) structures, with a shared spin–orbit shift and, unless the value is vertical, zero-point energy. A member may never have been made. Each ion has the lowest form that any start reached. Other isomers weren't searched for, and may lie lower. Thresholds of attachment aren't checked against measurements."], "members": [{"member": "e⁻ + GaH2(OtBu) → GaH2 + OtBu⁻ (X = H)", "ωB97M-V": 2.26, "PBE0-D3(BJ)": 2.22, "r²SCAN-D4": 2.17, "B2GP-PLYP-D3(BJ)": 2.36, "CCSD(T)": 2.34}, {"member": "e⁻ + GaMe2(OtBu) → GaMe2 + OtBu⁻ (X = Me)", "ωB97M-V": 2.33, "PBE0-D3(BJ)": 2.27, "r²SCAN-D4": 2.21, "B2GP-PLYP-D3(BJ)": 2.41}, {"member": "e⁻ + GaCl2(OtBu) → GaCl2 + OtBu⁻ (X = Cl)", "ωB97M-V": 1.94, "PBE0-D3(BJ)": 1.89, "r²SCAN-D4": 1.82, "B2GP-PLYP-D3(BJ)": 2.05}], "agreement": {"margin": 0.05, "all methods": {"on_each_member's_sign": {"agree": 3, "disagree": 0}, "on_each_pair's_order": {"agree": 2, "disagree": 0, "too_close_to_tell": 1}}, "PBE0-D3(BJ) against ωB97M-V": {"on_each_member's_sign": {"agree": 3, "disagree": 0}, "on_each_pair's_order": {"agree": 2, "disagree": 0, "too_close_to_tell": 1}, "mean_difference": -0.05, "mean_absolute_difference_as_percent_of_the_mean_size": 2.3, "mean_absolute_difference_in_changes_between_members_as_percent_of_their_mean_size": 5.1}, "r²SCAN-D4 against ωB97M-V": {"on_each_member's_sign": {"agree": 3, "disagree": 0}, "on_each_pair's_order": {"agree": 2, "disagree": 0, "too_close_to_tell": 1}, "mean_difference": -0.11, "mean_absolute_difference_as_percent_of_the_mean_size": 5.1, "mean_absolute_difference_in_changes_between_members_as_percent_of_their_mean_size": 7.7}, "B2GP-PLYP-D3(BJ) against ωB97M-V": {"on_each_member's_sign": {"agree": 3, "disagree": 0}, "on_each_pair's_order": {"agree": 2, "disagree": 0, "too_close_to_tell": 1}, "mean_difference": 0.0967, "mean_absolute_difference_as_percent_of_the_mean_size": 4.4, "mean_absolute_difference_in_changes_between_members_as_percent_of_their_mean_size": 7.7}}}, {"quantity": "the threshold at 0 K of dissociative ionisation, in eV", "methods_and_checks": ["A threshold is the least energy that an electron has to bring for the parts at rest, with no barrier or resonance calculated, and a negative one means that the step gives out energy. Single points in PySCF, in a triple-zeta basis with diffuse functions (quadruple zeta for CCSD(T)), on ωB97X-D3(BJ) structures, with a shared spin–orbit shift and, unless the value is vertical, zero-point energy. A member may never have been made. Each ion has the lowest form that any start reached. Other isomers weren't searched for, and may lie lower. The check that follows covers only the members that are marked as within it. On 16 measured thresholds of dissociative ionisation (of halomethanes, three hydrides and three carbonyls), ωB97M-V is off by a mean of 0.25 eV (2.1%), which passes the limit of 3% that was set beforehand, as do its trends."], "members": [{"member": "e⁻ + GaH2(OtBu) → GaH2⁺ + OtBu + 2 e⁻ (X = H)", "ωB97M-V": 10.99, "PBE0-D3(BJ)": 10.92, "r²SCAN-D4": 11.04, "B2GP-PLYP-D3(BJ)": 11.14, "CCSD(T)": 11.23}, {"member": "e⁻ + GaMe2(OtBu) → GaMe2⁺ + OtBu + 2 e⁻ (X = Me)", "ωB97M-V": 9.99, "PBE0-D3(BJ)": 9.84, "r²SCAN-D4": 9.92, "B2GP-PLYP-D3(BJ)": 10.11}, {"member": "e⁻ + GaCl2(OtBu) → GaCl2⁺ + OtBu + 2 e⁻ (X = Cl)", "ωB97M-V": 11.84, "PBE0-D3(BJ)": 11.73, "r²SCAN-D4": 11.8, "B2GP-PLYP-D3(BJ)": 11.98}], "agreement": {"margin": 0.05, "all methods": {"on_each_member's_sign": {"agree": 3, "disagree": 0}, "on_each_pair's_order": {"agree": 3, "disagree": 0}}, "PBE0-D3(BJ) against ωB97M-V": {"on_each_member's_sign": {"agree": 3, "disagree": 0}, "on_each_pair's_order": {"agree": 3, "disagree": 0}, "mean_difference": -0.11, "mean_absolute_difference_as_percent_of_the_mean_size": 1.0, "mean_absolute_difference_in_changes_between_members_as_percent_of_their_mean_size": 4.3}, "r²SCAN-D4 against ωB97M-V": {"on_each_member's_sign": {"agree": 3, "disagree": 0}, "on_each_pair's_order": {"agree": 3, "disagree": 0}, "mean_difference": -0.02, "mean_absolute_difference_as_percent_of_the_mean_size": 0.5, "mean_absolute_difference_in_changes_between_members_as_percent_of_their_mean_size": 6.5}, "B2GP-PLYP-D3(BJ) against ωB97M-V": {"on_each_member's_sign": {"agree": 3, "disagree": 0}, "on_each_pair's_order": {"agree": 3, "disagree": 0}, "mean_difference": 0.137, "mean_absolute_difference_as_percent_of_the_mean_size": 1.2, "mean_absolute_difference_in_changes_between_members_as_percent_of_their_mean_size": 1.6}}}, {"quantity": "the threshold at 0 K of dissociative attachment, with the electron on what remains, in eV", "methods_and_checks": ["A threshold is the least energy that an electron has to bring for the parts at rest, with no barrier or resonance calculated, and a negative one means that the step gives out energy. Single points in PySCF, in a triple-zeta basis with diffuse functions (quadruple zeta for CCSD(T)), on ωB97X-D3(BJ) structures, with a shared spin–orbit shift and, unless the value is vertical, zero-point energy. A member may never have been made. Each ion has the lowest form that any start reached. Other isomers weren't searched for, and may lie lower. Thresholds of attachment aren't checked against measurements."], "members": [{"member": "e⁻ + GaH2(OtBu) → GaH2⁻ + OtBu (X = H)", "ωB97M-V": 2.85, "PBE0-D3(BJ)": 2.76, "r²SCAN-D4": 2.77, "B2GP-PLYP-D3(BJ)": 3.12, "CCSD(T)": 3.04}, {"member": "e⁻ + GaMe2(OtBu) → GaMe2⁻ + OtBu (X = Me)", "ωB97M-V": 3.13, "PBE0-D3(BJ)": 3.05, "r²SCAN-D4": 3.03, "B2GP-PLYP-D3(BJ)": 3.3}, {"member": "e⁻ + GaCl2(OtBu) → GaCl2⁻ + OtBu (X = Cl)", "ωB97M-V": 0.6, "PBE0-D3(BJ)": 0.58, "r²SCAN-D4": 0.59, "B2GP-PLYP-D3(BJ)": 0.84}], "agreement": {"margin": 0.05, "all methods": {"on_each_member's_sign": {"agree": 3, "disagree": 0}, "on_each_pair's_order": {"agree": 3, "disagree": 0}}, "PBE0-D3(BJ) against ωB97M-V": {"on_each_member's_sign": {"agree": 3, "disagree": 0}, "on_each_pair's_order": {"agree": 3, "disagree": 0}, "mean_difference": -0.0633, "mean_absolute_difference_as_percent_of_the_mean_size": 2.9, "mean_absolute_difference_in_changes_between_members_as_percent_of_their_mean_size": 2.8}, "r²SCAN-D4 against ωB97M-V": {"on_each_member's_sign": {"agree": 3, "disagree": 0}, "on_each_pair's_order": {"agree": 3, "disagree": 0}, "mean_difference": -0.0633, "mean_absolute_difference_as_percent_of_the_mean_size": 2.9, "mean_absolute_difference_in_changes_between_members_as_percent_of_their_mean_size": 3.6}, "B2GP-PLYP-D3(BJ) against ωB97M-V": {"on_each_member's_sign": {"agree": 3, "disagree": 0}, "on_each_pair's_order": {"agree": 3, "disagree": 0}, "mean_difference": 0.227, "mean_absolute_difference_as_percent_of_the_mean_size": 10.3, "mean_absolute_difference_in_changes_between_members_as_percent_of_their_mean_size": 4.0}}}]}